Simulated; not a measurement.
{"formula": "NaLiPtO3", "space_group": "P2_1/m", "property": "refractive index and optical absorption", "method": {"name": "r²SCAN by independent particles, moved to HSE06's gap, without excitons, local fields, phonons or spin–orbit coupling", "program": "dft", "known_error": "In our tests on 54 crystals with direct gaps over 1.2 eV, it missed the refractive index measured below the gap by 3% on average, while Abbe numbers were about a quarter too high, and absorption near the edge was often only half the measured."}, "notes": ["If p, d or f levels of Pt form a band edge, spin–orbit coupling mixes them, which can brighten a weak or forbidden transition, though not one that parity forbids.", "If this gap lies between the filled and the empty d levels of Pt, excitations within that shell can absorb light far below it.", "The onsets share the error of HSE06's gap. We have no test on such crystals, and in our tests on nine compounds of Pd, Pt or Ir without moments, none an oxide, fluoride or chloride, HSE06 missed the measured gap by 0.3 eV on average, either way.", "Coordinates of k are in the reciprocal axes of the conventional cell.", "The remaining notes are on the crystal's structure and ground state.", "In our tests on compounds of Rh, Ir, Pd, Pt or Au with oxygen or a halogen, the gap in r²SCAN was typically 30 to 50% narrower than HSE06's, which may itself be too wide."], "structure": {"cell": {"a": 5.575, "b": 3.137, "c": 7.707, "beta": 98.43}, "sites": [["Na", "2e", 0.1131, 0.25, 0.1829], ["Li", "2e", 0.826, 0.25, 0.4605], ["Pt", "2e", 0.3862, 0.25, 0.8308], ["O", "2e", 0.0763, 0.25, 0.6662], ["O", "2e", 0.5117, 0.25, 0.3056], ["O", "2e", 0.7074, 0.25, 0.015]], "relaxed_in": "r²SCAN", "starting_structure": "a calculated one from the Alexandria database"}, "values": {"refractive_index_at_long_wavelengths": 2.14, "electronic_permittivity": 4.58, "refractive_index_at_589_nm": 2.22, "refractive_index_at_589_nm_by_polarisation": {"at 24° from a": 2.03, "at 33° from c": 2.26, "along b": 2.36}, "birefringence_at_long_wavelengths": 0.291, "birefringence_at_589_nm": 0.331, "abbe_number": 18, "onset_of_direct_absorption_at_1_per_μm_eV": 3.58, "onset_above_band_gap_eV": 0.28, "onset_of_direct_absorption_at_10_per_μm_eV": 3.83, "direct_absorption_at_589_nm_per_μm": 0, "efficiency_of_an_ideal_solar_cell_0.5_μm_thick_by_direct_absorption_percent": 0.9}, "ground_state": {"method": "r²SCAN", "program": "dft", "energy_above_hull_meV_per_atom": 87, "magnetic_order": "none"}, "notes_on_the_results": {"notes": ["Every transition is moved up by 1.40 eV, which makes the least direct gap 3.55 eV, as in HSE06. The band gap in HSE06 is 3.30 eV, and without phonons nothing is absorbed between the two.", "The transition across r²SCAN's least direct gap, at a point near k = (0.2, 0.33, 0.37), is weak: its Kane energy 2|p|²/m is 0.02 eV, as a mean over polarisations. The first transition at that point whose mean Kane energy is 1 eV or more lies 2.31 eV higher.", "The polarisations' onsets lie close together: their spread, from where one reaches 1 per μm to where all do, is 0.03 eV.", "Up to 11 eV, the mean ε₂, smoothed by 0.1 eV, has peaks of 2.4 at 4.2 eV, 4.9 at 5.4 eV and 8.1 at 6.8 eV."]}, "run_times": {"this_property": ["HSE06 single point with band energies (12 atoms, 72 k-points, bands at 7 k-points): 16 s on 16 vCPUs (Intel Xeon).", "r²SCAN single point with independent-particle optics (12 atoms, 120 k-points, 60-point k-mesh for the optics, 90 bands, k·p interpolation between the k-points): 57 s on 4 vCPUs (Intel Xeon).", "r²SCAN single point with independent-particle optics (12 atoms, 120 k-points, 1 k-point for the optics, 27 empty bands): 21 s on 4 vCPUs (Intel Xeon).", "Together these used 9.5 vCPU-minutes."]}}